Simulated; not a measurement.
{"formula": "Ag2SiTe3", "space_group": "Cc", "property": "Pockels effect", "method": {"name": "r²SCAN perturbation theory for χ⁽²⁾, the Raman tensors and the Born charges, and r²SCAN+rVV10 finite displacements for the vibrations at Γ, in a clamped cell at 0 K and at low optical frequency", "program": "The DFT code, with our own scripts for combining those by Veithen, Gonze and Ghosez's formula", "known_error": "In our tests on three crystals whose gaps in r²SCAN are under 1.5 eV, CdSe's r was 0.9 times the measured one, GaAs's 1.4 times, and CuCl's had the wrong sign."}, "notes": ["r is in Voigt's notation, with x along a, y along b and z normal to both. Symmetry gives the entries that aren't listed, and all change sign in the inverted crystal.", "Each largest value is over all polarisations of the light and directions of the field. The field's sense, which isn't given, is the one that makes r positive, and its parts' signs follow that.", "A field E changes the refractive index n by −n³rE/2.", "The electrons' and the ions' parts are given for the six largest entries only.", "The values leave out spin–orbit coupling.", "The remaining notes are on the crystal's structure and ground state.", "r²SCAN+rVV10 puts Cu's and Ag's filled d levels too high, so such a compound's gap is typically 0.6 to 1.1 eV too narrow, and can close.", "With spin–orbit coupling a gap in r²SCAN+rVV10 is usually too narrow, so it needn't be nearer the real one than the gap without."], "values": {"largest_r_pm_per_V": 14.4, "largest_n3r_pm_per_V": 522, "largest_n3r_over_the_permittivity_along_the_field_pm_per_V": 41.4, "of_the_largest_r": {"light_polarised": "at θ = 64° from z and φ = 118° from x", "field": "at θ = 63° from z and φ = 116° from x", "electrons_part_pm_per_V": 13.5, "ions_part_pm_per_V": 0.82, "clamped_permittivity_along_the_field": 12.7, "vibrations_that_give_most": [{"frequency_cm-1": 135, "part_pm_per_V": 0.35, "kinetic_energy": "71% on Te and 29% on Ag"}]}, "r_pm_per_V": {"r11": -9.29, "r42": -8.48, "r62": 8.43, "r23": -8.41, "r21": 8.28, "r13": -6.13, "r51": -6.06, "r33": 1.1, "r31": -0.92, "r53": 0.71}, "electrons_parts_pm_per_V": {"r11": -6.95, "r42": -7.63, "r62": 7.92, "r23": -8.42, "r21": 7.64, "r13": -5.1}, "ions_parts_pm_per_V": {"r11": -2.35, "r42": -0.84, "r62": 0.51, "r23": 0.02, "r21": 0.64, "r13": -1.02}, "refractive_indices_for_light_polarised": {"at θ = 75° from z and φ = 0° from x": 3.149, "along b": 3.29, "along c": 3.408}}, "structure": {"cell": {"a": 7.431, "b": 13.48, "c": 7.399, "beta": 105.87}, "sites": [["Ag", "4a", 0, 0.0958, 0], ["Ag", "4a", 0.0325, 0.2654, 0.5385], ["Si", "4a", 0.0421, 0.42, 0.0421], ["Te", "4a", 0.3884, 0.4161, 0.1143], ["Te", "4a", 0.3988, 0.0695, 0.1777], ["Te", "4a", 0.4135, 0.2321, 0.6507]], "relaxed_in": "r²SCAN+rVV10", "starting_structure": "a guess, made by putting other elements into another crystal's structure, and relaxing or resizing it with learned potentials"}, "ground_state": {"method": "r²SCAN+rVV10", "program": "dft", "energy_above_hull_meV_per_atom": 21, "magnetic_order": "none"}, "notes_on_the_results": {"notes": ["The electrons' response keeps r²SCAN's own gap, which is about 0.7 eV on its k-mesh, though a mesh can miss the band edges. The cell is clamped, as above its acoustic resonances, so the part that a piezoelectric strain adds is left out.", "The product n³r is largest for about the same light and field as r.", "The ratio of n³r to the clamped permittivity along the field is largest for about the same light and field as r.", "The remaining notes are on the crystal's structure and ground state.", "Another structure of this formula, one built by analogy with a form of Ag₂SiS₃, in space group P2_1/c, lies 6 meV per atom below the crystal."]}, "run_times": {"this_property": ["r²SCAN DFPT Raman tensors and χ⁽²⁾ with their ground state (12 atoms, 3×3×3 k-mesh, 288-point k-mesh for the density and further k-points of its own for the field's response): 44 min on 16 vCPUs (AMD EPYC).", "r²SCAN+rVV10 finite-difference Γ-point phonons with their ground state (12 atoms, 5×5×5 k-mesh): 8.6 min on 16 vCPUs (AMD EPYC).", "r²SCAN DFPT permittivity and Born charges with their ground state (12 atoms, 5×5×5 k-mesh, further k-points of its own for the field's response): 4.7 min on 16 vCPUs (AMD EPYC).", "Together these used 15 vCPU-hours."]}}